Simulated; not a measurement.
{"material": "Pd5InAs", "space_group": "P4/mmm (123)", "method": "Plane-wave PAW DFT in our DFT code, on a perfect, fully ordered crystal, which may really be disordered, or stable only at another pressure or temperature. The main method, r²SCAN, relaxed it at 0 K within its space group, and searched its primitive cell for a lower electronic or magnetic state. Its Fermi surface is in r²SCAN, PBEsol, LAK (the meta-GGA of Lebeda, Aschebrock and Kümmel), HSE06 and r²SCAN with spin–orbit coupling, all from that structure and any moments, with no further search. Spin–orbit coupling is left out unless it's named. The interpolated bands were cut into sheets at a row of energies, for a thermal mean at 295 K, and Chambers's formula was summed over the electrons' semiclassical orbits on them, without magnetic breakdown. Except in any section on phonons, the scattering isn't calculated. Every state is assumed to have either the same mean free path λ or the same relaxation time, whose size then cancels from the weak-field Hall coefficient.", "definitions": "The Hall tensor R is that of E = (R B) × J, and is negative for electrons. Its mean is a third of its trace. The Hall density is 1/|eR|, from that mean, and counts the carriers only for a single round pocket. ρλ is the resistivity times an equal path, and its mean is that of the mean conductivity. The Hall mobility is the size of the mean R over the mean resistivity, so in an anisotropic metal it mixes directions. It's left out where the anisotropy is extreme, or puts it above the mobility for every choice of axes. The ballistic conductance is per area of the named plane. x lies along a, y in the plane of a and b, and z at right angles to both.", "tests": "Our tests, as shares of a Hall tensor's largest component (or of 0.5e-10 m³/C, if that is more), for assumed scattering: in the main method, finer meshes and sheets moved about 4,000 metals' tensors at 0 K by a median 0.3%, about one in 100 by over 10%, and the worst by 56%. Our own sum over the triangles stands in for the orbits where the usual sheets failed, where ρλ differs over tenfold between directions, or where the tensors at 0 and 295 K lie very far apart. In PBEsol, VASP with BoltzTraP2 repeated 131 cells of up to 8 atoms within a median 2.5% for equal paths and 5% for equal times, though a tenth were over about 20% off, and the worst 73%. The finer settings moved the mean transverse magnetoresistance at 100 T nm by a median 0.3% of itself and up to 20%, where it's over 0.001%. HSE06's k-mesh is twice as coarse as the others', and neither it nor the phonons' meshes were tested.", "lab_check": "Our Hall coefficients missed their lab check, which was fixed beforehand for equal paths. In 15 nonmagnetic compounds at room temperature, two of them silicides and none an aluminide, the main method's differed from the measured ones by a median 59%, with one sign wrong, and 5 of 14 elements' signs were wrong too. For equal times the compounds' differed by 57%, with no sign wrong. With the phonons' own scattering they differed by 39%, with no sign wrong, in the 14 that gave a value. Most of the measurements are of films or were read off figures, and three doubtful ones were left out. Other studies of three of our worst misses, which we looked for only afterwards, differ from those used by up to tenfold and lie nearer to ours, so these figures may overstate our errors up to twofold.", "series": ["Crystals in P4/mmm with 1 As, 1+4 Pd and 1 X in the primitive cell: Hall coefficients", "Crystals in P4/mmm with 1 In, 1+4 Pd and 1 X in the primitive cell: Hall coefficients"], "doubts": ["Some of these results are doubtful; see the notes after them."], "with_the_phonons'_scattering": "Its phonons weren't calculated, so its stability is unchecked too.", "Hall_coefficient_at_295_K_for_assumed_scattering_1e-10_m3_C": {"r²SCAN": {"equal_mean_free_paths": {"field along a": -2.94, "field along c": 5.94, "mean": 0.022}, "equal_relaxation_times": {"field along a": 2.42, "field along c": 4.27, "mean": 3.04}}, "PBEsol": {"equal_mean_free_paths": {"field along a": -3.77, "field along c": 5.31, "mean": -0.74}, "equal_relaxation_times": {"field along a": 2.61, "field along c": 3.89, "mean": 3.04}}, "LAK": {"equal_mean_free_paths": {"field along a": -0.75, "field along c": 5.4, "mean": 1.3}, "equal_relaxation_times": {"field along a": 2.49, "field along c": 4.11, "mean": 3.03}}, "HSE06": {"equal_mean_free_paths": {"field along a": -2.87, "field along c": 4.35, "mean": -0.46}, "equal_relaxation_times": {"field along a": 2.93, "field along c": 3.62, "mean": 3.16}}, "r²SCAN with spin–orbit coupling": {"equal_mean_free_paths": {"field along a": -3.15, "field along c": 3.98, "mean": -0.776}, "equal_relaxation_times": {"field along a": 2.36, "field along c": 3.25, "mean": 2.66}}}, "its_mean_for_equal_paths": {"sign": "The methods disagree on its sign.", "range_across_methods_1e-10_m3_C": 2.08, "as_percent_of_their_mean_size": 310.0, "equal_times_give_the_opposite_sign_in": ["PBEsol", "HSE06", "r²SCAN with spin–orbit coupling"]}, "from_that_mean": {"LAK": {"sign": "as of holes", "Hall_density_1e22_per_cm3": 4.81, "Hall_density_per_atom": 0.777, "Hall_mobility_for_each_nm_of_path_cm2_V_s": 0.416}}, "by_band_in_r²SCAN_for_equal_paths": {"about": "The bands near the Fermi level, upwards in energy, but for those with next to no part. Two that a screw axis sticks together on a face of the zone count as one.", "bands": [{"percent_of_the_conductivity": 0.7, "part_of_the_mean_Hall_coefficient_1e-10_m3_C": 0.847}, {"percent_of_the_conductivity": 48.5, "part_of_the_mean_Hall_coefficient_1e-10_m3_C": 7.86}, {"percent_of_the_conductivity": 50.8, "part_of_the_mean_Hall_coefficient_1e-10_m3_C": -8.66}, {"percent_of_the_conductivity": 0.0, "part_of_the_mean_Hall_coefficient_1e-10_m3_C": -0.028}]}, "magnetoresistance": {"about": "The rise of the resistivity in a field, in % and to no finer than 0.001, for equal paths. It depends only on the field times the path. A mean is over fields and currents along x, y and z. These values have no lab check.", "transverse_mean": {"r²SCAN": {"100 T nm": 1.4, "1000 T nm": 42.0}, "PBEsol": {"100 T nm": 1.3, "1000 T nm": 42.0}, "LAK": {"100 T nm": 1.5, "1000 T nm": 42.0}, "HSE06": {"100 T nm": 1.3, "1000 T nm": 40.0}, "r²SCAN with spin–orbit coupling": {"100 T nm": 1.3, "1000 T nm": 41.0}}, "longitudinal_mean": {"r²SCAN": {"100 T nm": 0.28, "1000 T nm": 10.0}, "PBEsol": {"100 T nm": 0.28, "1000 T nm": 10.0}, "LAK": {"100 T nm": 0.3, "1000 T nm": 10.0}, "HSE06": {"100 T nm": 0.29, "1000 T nm": 10.0}, "r²SCAN with spin–orbit coupling": {"100 T nm": 0.29, "1000 T nm": 11.0}}, "in_r²SCAN_at_100_T_nm": {"field along x": {"current along x": 0.36, "current along y": 1.9, "current along z": 1.2}, "field along y": {"current along x": 1.9, "current along y": 0.36, "current along z": 1.2}, "field along z": {"current along x": 1.0, "current along y": 1.0, "current along z": 0.13}}}, "Fermi_surface": {"r²SCAN": {"rho_lambda_1e-16_ohm_m2": {"along a": 37.9, "along c": 25.3, "mean": 32.5}, "mean_speed_1e5_m_s": 7.1, "ballistic_conductance_1e15_S_m2": {"(001)": 0.266, "(100)": 0.205, "(110)": 0.217, "(101)": 0.225, "(111)": 0.221}}, "PBEsol": {"rho_lambda_1e-16_ohm_m2": {"along a": 39.8, "along c": 25.1, "mean": 33.3}, "mean_speed_1e5_m_s": 6.9, "ballistic_conductance_1e15_S_m2": {"(001)": 0.265, "(100)": 0.197, "(110)": 0.209, "(101)": 0.218, "(111)": 0.215}}, "LAK": {"rho_lambda_1e-16_ohm_m2": {"along a": 35.3, "along c": 25.3, "mean": 31.2}, "mean_speed_1e5_m_s": 6.97, "ballistic_conductance_1e15_S_m2": {"(001)": 0.271, "(100)": 0.218, "(110)": 0.23, "(101)": 0.236, "(111)": 0.232}}, "HSE06": {"rho_lambda_1e-16_ohm_m2": {"along a": 39.6, "along c": 27.7, "mean": 34.6}, "mean_speed_1e5_m_s": 8.36, "ballistic_conductance_1e15_S_m2": {"(001)": 0.25, "(100)": 0.197, "(110)": 0.208, "(101)": 0.212, "(111)": 0.208}}, "r²SCAN with spin–orbit coupling": {"rho_lambda_1e-16_ohm_m2": {"along a": 38.3, "along c": 25.3, "mean": 32.7}, "mean_speed_1e5_m_s": 7.04, "ballistic_conductance_1e15_S_m2": {"(001)": 0.266, "(100)": 0.204, "(110)": 0.216, "(101)": 0.223, "(111)": 0.22}}}, "at_0_K": {"Hall_coefficient_1e-10_m3_C": {"r²SCAN": {"equal_mean_free_paths": {"field along a": -3.98, "field along c": 5.66, "mean": -0.765}, "equal_relaxation_times": {"field along a": 2.18, "field along c": 4.21, "mean": 2.86}}}, "largest_change_of_a_component_with_finer_meshes_and_sheets_in_r²SCAN": {"equal_mean_free_paths": {"1e-10_m3_C": 0.009, "percent_of_the_largest_component": 0.2}, "equal_relaxation_times": {"1e-10_m3_C": 0.017, "percent_of_the_largest_component": 0.4}}}, "copper_calculated_likewise": {"Hall_coefficient_at_295_K_1e-10_m3_C": {"with_the_phonons'_scattering": {"r²SCAN": -0.399, "PBEsol": -0.389, "RPBE": -0.477}, "equal_mean_free_paths": {"r²SCAN": -0.357, "PBEsol": -0.358, "LAK": -0.35, "HSE06": -0.375}, "equal_relaxation_times": {"r²SCAN": -0.452, "PBEsol": -0.453, "LAK": -0.444, "HSE06": -0.472}}, "transverse_magnetoresistance_at_100_T_nm_percent": {"r²SCAN": 0.027, "PBEsol": 0.027, "LAK": 0.027, "HSE06": 0.028}}, "structure_in_r²SCAN": {"conventional_cell": {"lengths_A": [4.0127, 4.0127, 7.0252], "angles_deg": [90.0, 90.0, 90.0]}, "primitive_vectors_A": [[4.0127, 0.0, 0.0], [0.0, 4.0127, 0.0], [0.0, 0.0, 7.0252]], "fractional_sites": [["Pd", 0.0, 0.0, 0.0], ["Pd", 0.0, 0.5, 0.2881], ["Pd", 0.5, 0.0, 0.2881], ["Pd", 0.0, 0.5, 0.7119], ["Pd", 0.5, 0.0, 0.7119], ["In", 0.5, 0.5, 0.0], ["As", 0.0, 0.0, 0.5]]}, "notes_on_the_results": {"doubts": ["For a field along at least one axis, the Hall coefficient's sign depends on the scattering.", "In r²SCAN its bands' parts of the mean Hall coefficient for equal paths nearly cancel, so unequal scattering could change even its sign."]}, "run_times": ["r²SCAN relaxation of the crystal, with a search for lower electronic states, in our DFT code (7 atoms): 108 s on 32 vCPUs (Intel Xeon).", "r²SCAN Fermi sheets at 295 K, with their orbits in a magnetic field, in our DFT code (7 atoms): 49 s on 16 vCPUs (AMD EPYC).", "r²SCAN Fermi sheets at 0 K, with their orbits in a magnetic field, in our DFT code, 2 runs (7 atoms): 10 to 21 s each on 16 vCPUs (AMD EPYC).", "PBEsol Fermi sheets at 295 K, with their orbits in a magnetic field, in our DFT code (7 atoms): 26 s on 16 vCPUs (AMD EPYC).", "LAK Fermi sheets at 295 K, with their orbits in a magnetic field, in our DFT code (7 atoms): 56 s on 16 vCPUs (Intel Xeon).", "HSE06 Fermi sheets at 295 K, with their orbits in a magnetic field, in our DFT code (7 atoms): 61 s on 16 vCPUs (Intel Xeon).", "r²SCAN with spin–orbit coupling Fermi sheets at 295 K, with their orbits in a magnetic field, in our DFT code (7 atoms): 87 s on 16 vCPUs (AMD EPYC)."]}